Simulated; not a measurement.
{"formula": "Ca3Ag2Ga4", "space_group": "C2/m", "property": "relaxed structure and formation energy", "method": {"name": "r²SCAN", "program": "dft", "known_error": "On alloys and other crystals with few anions or none in our tests, it missed measured formation enthalpies by 0.05 eV per atom and volumes by 1.5% on average. Its competing phases and elements may have used any of our builds. Put on one zero, their energies agreed within 0.13 meV per atom in nine of ten, but about one magnetic run in fifty ended in another state."}, "notes": ["A learned potential took the relaxation's first steps, and DFT finished it. No distortion of lower symmetry was looked for, except any that an order of spins or orbitals brings, so the crystal may be unstable against one.", "The hull is built from a list of measured and predicted phases of these elements, in the same method. Most of those were relaxed by a learned potential and then loosely by DFT, which in a few left the potential's cell as it was.", "In our tests the cohesive energies of 22 transition metals missed by 0.4 eV per atom on average, and a compound carries its elements' errors in proportion.", "The states at the Fermi level are averaged over about 0.1 eV.", "A label such as Ca1 counts that element's sites, in the structure's order.", "The formation energy is relative to fcc Ca, fcc Ag and α-Ga.", "Our list of phases has no other structure of this formula, so none was compared."], "structure": {"cell": {"a": 10.818, "b": 4.518, "c": 8.698, "beta": 113.13}, "sites": [["Ca", "2a", 0, 0, 0], ["Ca", "4i", 0.3204, 0, 0.3494], ["Ag", "4i", 0.4062, 0, 0.736], ["Ga", "4i", 0.0189, 0, 0.3629], ["Ga", "4i", 0.2559, 0, 0.9222]], "relaxed_in": "r²SCAN", "before_relaxation": {"source": "a calculated one from the Alexandria database", "space_group": "C2/m", "cell": {"a": 10.856, "b": 4.58, "c": 8.792, "beta": 113.64}, "sites": [["Ca", "2a", 0, 0, 0], ["Ca", "4i", 0.3207, 0, 0.3489], ["Ag", "4i", 0.4067, 0, 0.7364], ["Ga", "4i", 0.0204, 0, 0.364], ["Ga", "4i", 0.2585, 0, 0.924]]}}, "values": {"formation_energy_eV_per_atom": -0.488, "energy_above_hull_meV_per_atom": 22, "cohesive_energy_eV_per_atom": 3.08, "band_gap_eV": 0.0, "states_at_fermi_level_per_eV_per_atom": 0.38, "unenhanced_sommerfeld_coefficient_mJ_per_K2_per_mol_of_atoms": 0.9, "density_g_per_cm3": 5.22, "volume_Å3_per_atom": 21.72, "magnetic_order": "none", "dimensions_of_bonding": 3, "is_polar": false, "nearest_neighbours_Å": {"Ga–Ga": 2.57, "Ag–Ga": 2.66, "Ca–Ga": 3.08}, "neighbours": {"Ca1": "8 Ga (2 at 3.08, 2 at 3.10 and 4 at 3.34 Å), 4 Ag at 3.09 Å and 2 Ca at 3.60 Å", "Ca2": "8 Ga at 3.09 to 3.50 Å, 4 Ag (1 at 3.12, 2 at 3.20 and 1 at 3.32 Å) and 1 Ca at 3.60 Å", "Ag": "3 Ga (2 at 2.66 and 1 at 2.71 Å) and 6 Ca at 3.09 to 3.32 Å", "Ga1": "2 Ga at 2.57 and 3.03 Å, 2 Ag at 2.66 Å and 6 Ca (1 at 3.08, 2 at 3.09 and 3 at 3.31 Å)", "Ga2": "3 Ga (2 at 2.66 and 1 at 3.03 Å), 1 Ag at 2.71 Å and 6 Ca at 3.10 to 3.50 Å"}, "lowest_mixture_of_other_formulas": [{"formula": "CaAgGa", "space_group": "Imm2", "share_of_atoms": 0.667, "formation_energy_eV_per_atom": -0.464, "structure_is_by_analogy": true}, {"formula": "CaGa2", "space_group": "P6_3/mmc", "share_of_atoms": 0.333, "formation_energy_eV_per_atom": -0.601, "structure_is_from": "the Materials Project"}], "energy_above_that_mixture_meV_per_atom": 22}, "notes_on_the_results": {"notes": ["The relaxed crystal is itself among the listed phases, one from Alexandria.", "No moments survive from a start with parallel spins."]}, "run_times": {"relaxation_and_ground_state": ["The learned potential PET-MAD, first guess at the structure, which DFT may not use (9 atoms): 11 s on 4 vCPUs (Intel Xeon).", "r²SCAN single point, 2 runs (9 atoms): 8 s (64 k-points, spin-polarised) and 13 s (192 k-points, light settings) on 4 vCPUs (AMD EPYC).", "r²SCAN single point, 2 runs (9 atoms): 10 s (480 k-points) and 10 s (192 k-points, spin-polarised, light settings) on 16 vCPUs (AMD EPYC).", "r²SCAN relaxation (9 atoms, 192 k-points, 5 steps): 12 s on 16 vCPUs (AMD EPYC).", "r²SCAN single point with band energies (9 atoms, 240 k-points, bands at 314 k-points): 28 s on 16 vCPUs (AMD EPYC).", "Together these used 18 vCPU-minutes."]}}